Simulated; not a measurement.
{"formula": "BaCaBi", "space_group": "I4/mmm", "property": "relaxed structure and formation energy", "method": {"name": "r²SCAN+rVV10", "program": "dft", "known_error": "On compounds with a large volume per atom in our tests, it missed measured formation enthalpies by 0.06 eV per atom and volumes by 1.7% on average. Its competing phases and elements may have used one too. Put on one zero, their energies agreed within 0.13 meV per atom in nine of ten, but about one magnetic run in fifty ended in another state."}, "notes": ["A learned potential took the relaxation's first steps, and DFT finished it. No distortion of lower symmetry was looked for, except any that an order of spins or orbitals brings, so the crystal may be unstable against one.", "The values with spin–orbit coupling rest on a further run, with no atom moved. All the others leave it out. In our tests on four compounds of Pb, formation energies lay 0.12 eV per atom below measured enthalpies on average without the coupling, and 0.03 below with it.", "The hull is built from a list of measured and predicted phases of these elements, in the same method. Most of those were relaxed by a learned potential and then loosely by DFT, which in a few left the potential's cell as it was.", "Without spin–orbit coupling, which lowers free atoms of Tl, Pb, Bi and Po, the cohesive energy is too high.", "The formation energy is relative to bcc Ba, fcc Ca and rhombohedral Bi.", "Our list of phases has no other structure of this formula, so none was compared."], "caution": "Some of these results are doubtful; see the notes after them.", "values": {"formation_energy_eV_per_atom": -1.047, "energy_above_hull_meV_per_atom": 0, "cohesive_energy_eV_per_atom": 3.38, "band_gap_eV": 0.0, "states_at_fermi_level_per_eV_per_atom": null, "unenhanced_sommerfeld_coefficient_mJ_per_K2_per_mol_of_atoms": null, "density_g_per_cm3": 5.5, "volume_Å3_per_atom": 38.86, "magnetic_order": "none", "formation_energy_with_spin_orbit_eV_per_atom": -1.026, "band_gap_with_spin_orbit_eV": 0.0, "states_at_fermi_level_with_spin_orbit_per_eV_per_atom": null, "dimensions_of_bonding": 3, "is_polar": false, "nearest_neighbours_Å": {"Ca–Bi": 3.42, "Ba–Bi": 3.67}, "neighbours": {"Ba": "5 Bi (1 at 3.67 and 4 at 3.68 Å), 4 Ca at 4.05 Å and 4 Ba at 4.55 Å", "Ca": "4 Bi at 3.42 Å, 4 Ca at 3.57 Å and 4 Ba at 4.05 Å", "Bi": "4 Ca at 3.42 Å and 5 Ba (1 at 3.67 and 4 at 3.68 Å)"}, "lowest_mixture_of_other_formulas": [{"formula": "Ba5Bi3", "space_group": "P6_3/mcm", "share_of_atoms": 0.533, "formation_energy_eV_per_atom": -1.155, "structure_is_from": "the Materials Project"}, {"formula": "Ca2Bi", "space_group": "I4/mmm", "share_of_atoms": 0.4, "formation_energy_eV_per_atom": -0.938, "structure_is_from": "the Materials Project"}, {"formula": "Ca", "share_of_atoms": 0.067}], "energy_above_that_mixture_meV_per_atom": -56}, "structure": {"cell": {"a": 5.055, "c": 18.249}, "sites": [["Ba", "4e", 0, 0, 0.1731], ["Ca", "4c", 0, 0.5, 0], ["Bi", "4e", 0, 0, 0.3741]], "relaxed_in": "r²SCAN+rVV10", "before_relaxation": {"source": "a calculated one from the Open Quantum Materials Database", "space_group": "I4/mmm", "cell": {"a": 5.085, "c": 18.345}, "sites": [["Ba", "4e", 0, 0, 0.1725], ["Ca", "4c", 0, 0.5, 0], ["Bi", "4e", 0, 0, 0.3741]]}}, "notes_on_the_results": {"notes": ["The relaxed crystal is itself among the listed phases, one from OQMD.", "No moments survive from a start with parallel spins.", "It has no gap, as the valence and conduction bands overlap, by at least 0.14 eV.", "With spin–orbit coupling it has no gap, as the valence and conduction bands overlap by at least 0.11 eV. Without it there is none, as they overlap by at least 0.14 eV. The two overlaps come from different k-points, so a change in them needn't all be the coupling's.", "Its bands, in r²SCAN+rVV10, touch or overlap only slightly, and that functional can close a real gap.", "No value is given for the states at the Fermi level or the Sommerfeld coefficient, since the states vary too steeply with energy there for an average to describe them."]}, "run_times": {"relaxation_and_ground_state": ["The learned potential PET-MAD, first guess at the structure, which DFT may not use (6 atoms): 16 s on 4 vCPUs (AMD EPYC).", "r²SCAN+rVV10 single point, 3 runs (6 atoms): from 9 s (147 k-points, light settings) to 11 s (147 k-points, spin-polarised, light settings) on 4 vCPUs (AMD EPYC), summing to 31 s.", "r²SCAN+rVV10 relaxation, 2 runs (6 atoms): 7 s (392 k-points, 2 steps) and 10 s (243 k-points, 5 steps) on 16 vCPUs (AMD EPYC).", "r²SCAN+rVV10 single point with band energies, 2 runs (6 atoms, 243 k-points): 10 s (bands at 111 k-points) and 12 s (bands at 278 k-points) on 16 vCPUs (AMD EPYC).", "r²SCAN+rVV10 single point with band energies (6 atoms, 243 k-points, bands at 6 k-points): 18 s on 4 vCPUs (AMD EPYC).", "r²SCAN+rVV10 single point with density of states (6 atoms, 72 k-points, 576-point k-mesh for the density of states): 15 s on 4 vCPUs (AMD EPYC).", "r²SCAN+rVV10+SOC single point with density of states (6 atoms, 72 k-points, 576-point k-mesh for the density of states): 12 s on 16 vCPUs (AMD EPYC).", "r²SCAN+rVV10+SOC single point with band energies (6 atoms, 72 k-points, bands at 11 k-points): 8 s on 16 vCPUs (AMD EPYC).", "Together these used 21 vCPU-minutes."]}}